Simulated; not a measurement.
{"material": "amorphous Y₀.₆Ti₀.₄O₁.₇ on 4H-SiC", "family": "amorphous insulators on GaN and silicon carbide", "design": {"channel": "4H-SiC", "host": "Y", "guest": "Ti", "share": 0.4, "nitrogen": 0}, "what": "one periodic stack of amorphous Y₀.₆Ti₀.₄O₁.₇ and 4H-SiC(0001), with two interfaces", "formula": "Ti13Y20C120H24O68Si120", "method": "Quenched from the melt with the learned potential PET-MAD, and partly relaxed in r²SCAN with the channel's inner planes held. The barriers use this stack's line-up, HSE06 edges for the channel, and dielectric-dependent PBE0 edges for the vibrating glass. The channel is two mirrored halves, whose backs are capped with hydrogen and face each other across a gap.", "check_against_measurements": {"summary": "Barriers for holes were compared with 18 photoemission values from three groups, mostly of simple oxides on GaN. A change of insulator within one group's values was 0.63 eV off, against 1.03 eV for predicting no change, but among the metal oxides alone it was hardly better than predicting no change. Barriers for electrons failed the same check (1.6 eV off, no better than no change), and oxynitrides, the interface's own dipole and the other properties are unchecked.", "properties": {"barrier for holes": {"bar": "missed, with an error in a change of 0.63 eV, where 0.5 was allowed and predicting no change gives 1.03", "least_change_taken_as_resolved": "0.65 eV"}}, "failed": {"barrier for electrons": "an error in a change of 1.63 eV, against a bar of 0.50 and 1.60 for predicting no change"}}, "known_limit": "Against 12 measured cases on GaN and SiC, ten of this method's conduction edges were within about 0.8 eV, as often high as low. MgO's was about 3 eV too low, and that of an oxide of Al and Ti 1.5 eV too high. So a change in the barrier for electrons between insulators was no better than predicting none.", "caveats": ["By our own rule, a cell is partly crystallised if its cations' strongest Bragg peak is over half a perfect crystal's. Glassy ones have 0.15 to 0.4 of it, and some lie between.", "The hybrid's gaps of these glasses can miss those of real films by about 2 eV either way. Silica's is 9.9 eV against a measured 8.9 (Afanas'ev and Stesmans, 2000), and MgO's barriers on GaN are 2.3 eV for holes and 0.1 for electrons, against a measured 1.2 and 2.8 (Supardan and colleagues, 2019)."], "quench_ps": 13.8, "partly_crystallised": false, "strongest_bragg_peak_of_the_cations": 0.337, "barriers_ev": {"electrons": -0.175, "holes": 2.51}, "r2scan_gap_at_one_k_point_ev": 1.701, "largest_force_left_ev_angstrom": 0.072, "structure_from_learned_potential": {"lattice_angstrom": [[9.228, 5.328, 0.0], [-9.228, 5.328, 0.0], [0.0, 0.0, 43.886]], "sites_fractional": [["Si", 0.0049, 0.4979, 0.6243], ["Si", 0.1684, 0.8313, 0.6244], ["Si", 0.0079, 0.998, 0.6239], ["Si", 0.1734, 0.332, 0.625], ["Si", 0.3377, 0.6685, 0.6258], ["Si", 0.3376, 0.1682, 0.6245], ["Si", 0.5012, 0.4972, 0.6233], ["Si", 0.672, 0.8325, 0.6262], ["Si", 0.5019, 0.9965, 0.6238], ["Si", 0.6693, 0.3304, 0.6264], ["Si", 0.8332, 0.6638, 0.6245], ["Si", 0.8335, 0.1648, 0.6249], ["C", 0.1706, 0.6664, 0.6102], ["C", 0.3346, 0.9992, 0.6108], ["C", 0.1716, 0.167, 0.6098], ["C", 0.3354, 0.501, 0.6105], ["C", 0.5046, 0.8314, 0.6106], ["C", 0.504, 0.3323, 0.6101], ["C", 0.668, 0.6655, 0.6104], ["C", 0.8374, 0.9989, 0.611], ["C", 0.6677, 0.1646, 0.6102], ["C", 0.836, 0.4978, 0.611], ["C", 0.0014, 0.8287, 0.6101], ["C", 0.0038, 0.3304, 0.6111], ["Si", 0.1674, 0.6667, 0.5672], ["Si", 0.3333, 1.0, 0.5673], ["Si", 0.1675, 0.1671, 0.567], ["Si", 0.3333, 0.5004, 0.5673], ["Si", 0.501, 0.8328, 0.5674], ["Si", 0.5009, 0.333, 0.5672], ["Si", 0.6668, 0.6668, 0.5672], ["Si", 0.8336, 0.9997, 0.5676], ["Si", 0.6668, 0.1665, 0.5673], ["Si", 0.8335, 0.4995, 0.5676], ["Si", 0.0001, 0.8321, 0.5671], ["Si", 0.0006, 0.3326, 0.5675], ["C", 0.1667, 0.5, 0.5528], ["C", 0.3333, 0.8333, 0.5528], ["C", 0.1667, 1.0, 0.5528], ["C", 0.3333, 0.3333, 0.5528], ["C", 0.5, 0.6667, 0.5528], ["C", 0.5, 0.1667, 0.5528], ["C", 0.6667, 0.5, 0.5528], ["C", 0.8333, 0.8333, 0.5528], ["C", 0.6667, 1.0, 0.5528], ["C", 0.8333, 0.3333, 0.5528], ["C", 0.0, 0.6667, 0.5528], ["C", 0.0, 0.1667, 0.5528], ["Si", 0.1667, 0.5, 0.5097], ["Si", 0.3333, 0.8333, 0.5097], ["Si", 0.1667, 1.0, 0.5097], ["Si", 0.3333, 0.3333, 0.5097], ["Si", 0.5, 0.6667, 0.5097], ["Si", 0.5, 0.1667, 0.5097], ["Si", 0.6667, 0.5, 0.5097], ["Si", 0.8333, 0.8333, 0.5097], ["Si", 0.6667, 1.0, 0.5097], ["Si", 0.8333, 0.3333, 0.5097], ["Si", 0.0, 0.6667, 0.5097], ["Si", 0.0, 0.1667, 0.5097], ["C", 0.1667, 0.6667, 0.4953], ["C", 0.3333, 0.0, 0.4953], ["C", 0.1667, 0.1667, 0.4953], ["C", 0.3333, 0.5, 0.4953], ["C", 0.5, 0.8333, 0.4953], ["C", 0.5, 0.3333, 0.4953], ["C", 0.6667, 0.6667, 0.4953], ["C", 0.8333, 0.0, 0.4953], ["C", 0.6667, 0.1667, 0.4953], ["C", 0.8333, 0.5, 0.4953], ["C", 0.0, 0.8333, 0.4953], ["C", 0.0, 0.3333, 0.4953], ["Si", 0.1667, 0.6667, 0.4523], ["Si", 0.3333, 0.0, 0.4523], ["Si", 0.1667, 0.1667, 0.4523], ["Si", 0.3333, 0.5, 0.4523], ["Si", 0.5, 0.8333, 0.4523], ["Si", 0.5, 0.3333, 0.4523], ["Si", 0.6667, 0.6667, 0.4523], ["Si", 0.8333, 0.0, 0.4523], ["Si", 0.6667, 0.1667, 0.4523], ["Si", 0.8333, 0.5, 0.4523], ["Si", 0.0, 0.8333, 0.4523], ["Si", 0.0, 0.3333, 0.4523], ["C", 1.0, 0.5, 0.4381], ["C", 0.1667, 0.8333, 0.4381], ["C", 0.0, 0.0, 0.4381], ["C", 0.1667, 0.3333, 0.4381], ["C", 0.3333, 0.6667, 0.4381], ["C", 0.3333, 0.1667, 0.4381], ["C", 0.5, 0.5, 0.4381], ["C", 0.6667, 0.8333, 0.4381], ["C", 0.5, 1.0, 0.4381], ["C", 0.6667, 0.3333, 0.4381], ["C", 0.8333, 0.6667, 0.4381], ["C", 0.8333, 0.1667, 0.4381], ["Si", 1.0, 0.5, 0.395], ["Si", 0.1667, 0.8333, 0.395], ["Si", 0.0, 0.0, 0.395], ["Si", 0.1667, 0.3333, 0.395], ["Si", 0.3333, 0.6667, 0.395], ["Si", 0.3333, 0.1667, 0.395], ["Si", 0.5, 0.5, 0.395], ["Si", 0.6667, 0.8333, 0.395], ["Si", 0.5, 1.0, 0.395], ["Si", 0.6667, 0.3333, 0.395], ["Si", 0.8333, 0.6667, 0.395], ["Si", 0.8333, 0.1667, 0.395], ["C", 0.1667, 0.6667, 0.3806], ["C", 0.3333, 0.0, 0.3806], ["C", 0.1667, 0.1667, 0.3806], ["C", 0.3333, 0.5, 0.3806], ["C", 0.5, 0.8333, 0.3806], ["C", 0.5, 0.3333, 0.3806], ["C", 0.6667, 0.6667, 0.3806], ["C", 0.8333, 0.0, 0.3806], ["C", 0.6667, 0.1667, 0.3806], ["C", 0.8333, 0.5, 0.3806], ["C", 0.0, 0.8333, 0.3806], ["C", 0.0, 0.3333, 0.3806], ["H", 0.1667, 0.6667, 0.3562], ["H", 0.3333, 0.0, 0.3562], ["H", 0.1667, 0.1667, 0.3562], ["H", 0.3333, 0.5, 0.3562], ["H", 0.5, 0.8333, 0.3562], ["H", 0.5, 0.3333, 0.3562], ["H", 0.6667, 0.6667, 0.3562], ["H", 0.8333, 0.0, 0.3562], ["H", 0.6667, 0.1667, 0.3562], ["H", 0.8333, 0.5, 0.3562], ["H", 0.0, 0.8333, 0.3562], ["H", 0.0, 0.3333, 0.3562], ["Si", 0.9973, 0.5008, 0.9998], ["Si", 0.1627, 0.8311, 0.9984], ["Si", 0.0017, 0.9973, 0.0011], ["Si", 0.1605, 0.3332, 0.0008], ["Si", 0.3357, 0.6756, 0.9981], ["Si", 0.3277, 0.1699, 0.9991], ["Si", 0.4896, 0.4966, 0.9983], ["Si", 0.6667, 0.8441, 0.9992], ["Si", 0.4972, 0.0099, 0.9982], ["Si", 0.6657, 0.3372, 0.001], ["Si", 0.833, 0.6668, 0.0003], ["Si", 0.8295, 0.1735, 0.0011], ["C", 0.166, 0.6675, 0.0133], ["C", 0.3277, 0.0013, 0.0129], ["C", 0.1636, 0.1679, 0.0149], ["C", 0.3294, 0.5037, 0.0134], ["C", 0.4998, 0.8414, 0.0133], ["C", 0.4969, 0.3352, 0.0139], ["C", 0.6628, 0.669, 0.0118], ["C", 0.8352, 0.0046, 0.014], ["C", 0.662, 0.1698, 0.0151], ["C", 0.8325, 0.5019, 0.0149], ["C", 0.9985, 0.8308, 0.0149], ["C", 0.9976, 0.337, 0.0151], ["Si", 0.1668, 0.6668, 0.0568], ["Si", 0.3323, 0.0, 0.0565], ["Si", 0.1663, 0.1668, 0.0576], ["Si", 0.3329, 0.5011, 0.0568], ["Si", 0.4999, 0.8349, 0.0567], ["Si", 0.4993, 0.3336, 0.0571], ["Si", 0.6656, 0.6669, 0.0564], ["Si", 0.8336, 0.0006, 0.0572], ["Si", 0.6653, 0.1668, 0.0576], ["Si", 0.8334, 0.5003, 0.0576], ["Si", 0.0001, 0.8327, 0.0576], ["Si", 0.9998, 0.3343, 0.0577], ["C", 0.1667, 0.5, 0.0716], ["C", 0.3333, 0.8333, 0.0716], ["C", 0.1667, 1.0, 0.0716], ["C", 0.3333, 0.3333, 0.0716], ["C", 0.5, 0.6667, 0.0716], ["C", 0.5, 0.1667, 0.0716], ["C", 0.6667, 0.5, 0.0716], ["C", 0.8333, 0.8333, 0.0716], ["C", 0.6667, 1.0, 0.0716], ["C", 0.8333, 0.3333, 0.0716], ["C", 0.0, 0.6667, 0.0716], ["C", 0.0, 0.1667, 0.0716], ["Si", 0.1667, 0.5, 0.1147], ["Si", 0.3333, 0.8333, 0.1147], ["Si", 0.1667, 1.0, 0.1147], ["Si", 0.3333, 0.3333, 0.1147], ["Si", 0.5, 0.6667, 0.1147], ["Si", 0.5, 0.1667, 0.1147], ["Si", 0.6667, 0.5, 0.1147], ["Si", 0.8333, 0.8333, 0.1147], ["Si", 0.6667, 1.0, 0.1147], ["Si", 0.8333, 0.3333, 0.1147], ["Si", 0.0, 0.6667, 0.1147], ["Si", 0.0, 0.1667, 0.1147], ["C", 0.1667, 0.6667, 0.1291], ["C", 0.3333, 0.0, 0.1291], ["C", 0.1667, 0.1667, 0.1291], ["C", 0.3333, 0.5, 0.1291], ["C", 0.5, 0.8333, 0.1291], ["C", 0.5, 0.3333, 0.1291], ["C", 0.6667, 0.6667, 0.1291], ["C", 0.8333, 0.0, 0.1291], ["C", 0.6667, 0.1667, 0.1291], ["C", 0.8333, 0.5, 0.1291], ["C", 0.0, 0.8333, 0.1291], ["C", 0.0, 0.3333, 0.1291], ["Si", 0.1667, 0.6667, 0.1721], ["Si", 0.3333, 0.0, 0.1721], ["Si", 0.1667, 0.1667, 0.1721], ["Si", 0.3333, 0.5, 0.1721], ["Si", 0.5, 0.8333, 0.1721], ["Si", 0.5, 0.3333, 0.1721], ["Si", 0.6667, 0.6667, 0.1721], ["Si", 0.8333, 0.0, 0.1721], ["Si", 0.6667, 0.1667, 0.1721], ["Si", 0.8333, 0.5, 0.1721], ["Si", 0.0, 0.8333, 0.1721], ["Si", 0.0, 0.3333, 0.1721], ["C", 1.0, 0.5, 0.1863], ["C", 0.1667, 0.8333, 0.1863], ["C", 0.0, 0.0, 0.1863], ["C", 0.1667, 0.3333, 0.1863], ["C", 0.3333, 0.6667, 0.1863], ["C", 0.3333, 0.1667, 0.1863], ["C", 0.5, 0.5, 0.1863], ["C", 0.6667, 0.8333, 0.1863], ["C", 0.5, 1.0, 0.1863], ["C", 0.6667, 0.3333, 0.1863], ["C", 0.8333, 0.6667, 0.1863], ["C", 0.8333, 0.1667, 0.1863], ["Si", 1.0, 0.5, 0.2295], ["Si", 0.1667, 0.8333, 0.2295], ["Si", 0.0, 0.0, 0.2295], ["Si", 0.1667, 0.3333, 0.2295], ["Si", 0.3333, 0.6667, 0.2295], ["Si", 0.3333, 0.1667, 0.2295], ["Si", 0.5, 0.5, 0.2295], ["Si", 0.6667, 0.8333, 0.2295], ["Si", 0.5, 1.0, 0.2295], ["Si", 0.6667, 0.3333, 0.2295], ["Si", 0.8333, 0.6667, 0.2295], ["Si", 0.8333, 0.1667, 0.2295], ["C", 0.1667, 0.6667, 0.2439], ["C", 0.3333, 0.0, 0.2439], ["C", 0.1667, 0.1667, 0.2439], ["C", 0.3333, 0.5, 0.2439], ["C", 0.5, 0.8333, 0.2439], ["C", 0.5, 0.3333, 0.2439], ["C", 0.6667, 0.6667, 0.2439], ["C", 0.8333, 0.0, 0.2439], ["C", 0.6667, 0.1667, 0.2439], ["C", 0.8333, 0.5, 0.2439], ["C", 0.0, 0.8333, 0.2439], ["C", 0.0, 0.3333, 0.2439], ["H", 0.1667, 0.6667, 0.2682], ["H", 0.3333, 0.0, 0.2682], ["H", 0.1667, 0.1667, 0.2682], ["H", 0.3333, 0.5, 0.2682], ["H", 0.5, 0.8333, 0.2682], ["H", 0.5, 0.3333, 0.2682], ["H", 0.6667, 0.6667, 0.2682], ["H", 0.8333, 0.0, 0.2682], ["H", 0.6667, 0.1667, 0.2682], ["H", 0.8333, 0.5, 0.2682], ["H", 0.0, 0.8333, 0.2682], ["H", 0.0, 0.3333, 0.2682], ["Ti", 0.7954, 0.4162, 0.7451], ["O", 0.8257, 0.6607, 0.6624], ["O", 0.3557, 0.4878, 0.7148], ["Y", 0.7655, 0.5477, 0.8673], ["O", 0.085, 0.2114, 0.9088], ["O", 0.8236, 0.1596, 0.6624], ["Y", 0.4123, 0.6208, 0.8705], ["Y", 0.8906, 0.0298, 0.6888], ["O", 0.6725, 0.4877, 0.9141], ["Ti", 0.3226, 0.8326, 0.6873], ["O", 0.7364, 0.0526, 0.9034], ["O", 0.0588, 0.2123, 0.7172], ["O", 0.4714, 0.4878, 0.9609], ["O", 0.6425, 0.6462, 0.8482], ["O", 0.8439, 0.8588, 0.7286], ["O", 0.965, 0.9672, 0.8484], ["O", 0.0714, 0.4558, 0.818], ["O", 0.2438, 0.3731, 0.7698], ["O", 0.6428, 0.2341, 0.7434], ["O", 0.7387, 0.0377, 0.7233], ["Y", 0.4879, 0.2247, 0.9302], ["O", 0.8252, 0.8441, 0.7886], ["O", 0.6693, 0.3199, 0.6631], ["O", 0.3454, 0.7, 0.9608], ["O", 0.941, 0.6467, 0.8352], ["Ti", 0.7962, 0.9866, 0.7577], ["Y", 0.9794, 0.6357, 0.6918], ["Y", 0.1713, 0.6365, 0.9275], ["O", 0.492, 0.0971, 0.804], ["Ti", 0.2544, 0.3439, 0.928], ["O", 0.4102, 0.9811, 0.716], ["Y", 0.5171, 0.9018, 0.9248], ["O", 0.4964, 0.0322, 0.961], ["O", 0.8035, 0.5865, 0.7263], ["Ti", 0.0272, 0.6011, 0.8064], ["O", 0.9741, 0.7108, 0.7748], ["Ti", 0.4468, 0.433, 0.7478], ["O", 0.5751, 0.748, 0.9023], ["Ti", 0.8275, 0.4825, 0.9351], ["O", 0.3251, 0.769, 0.8899], ["O", 0.6582, 0.3222, 0.85], ["Ti", 0.7093, 0.1946, 0.8793], ["O", 0.3374, 0.6808, 0.6634], ["Ti", 0.0225, 0.8466, 0.9315], ["O", 0.4911, 0.982, 0.6611], ["Y", 0.0567, 0.8999, 0.8121], ["Y", 0.3714, 0.9083, 0.8467], ["O", 0.5157, 0.0863, 0.8911], ["O", 0.3031, 0.2206, 0.728], ["O", 0.8233, 0.1843, 0.965], ["O", 0.0255, 0.9947, 0.6602], ["Ti", 0.8237, 0.7239, 0.7581], ["Y", 0.7254, 0.1842, 0.8023], ["O", 0.8671, 0.8585, 0.9122], ["Y", 0.6509, 0.6414, 0.6938], ["O", 0.5383, 0.4123, 0.7137], ["O", 0.1476, 0.8138, 0.9609], ["Ti", 0.358, 0.3275, 0.6883], ["Y", 0.6559, 0.6679, 0.9373], ["O", 0.9687, 0.6502, 0.9127], ["O", 0.0177, 0.4992, 0.6615], ["O", 0.2661, 0.5008, 0.9097], ["O", 0.1649, 0.9595, 0.908], ["O", 0.6846, 0.8293, 0.6639], ["O", 0.1467, 0.3207, 0.9639], ["Y", 0.6416, 0.1479, 0.6944], ["O", 0.8375, 0.6604, 0.9625], ["O", 0.8182, 0.3551, 0.9044], ["O", 0.6055, 0.6207, 0.7595], ["O", 0.3239, 0.184, 0.9622], ["O", 0.3453, 0.1891, 0.6621], ["O", 0.652, 0.9563, 0.7831], ["O", 0.6758, 0.3501, 0.9633], ["O", 0.1996, 0.7704, 0.8122], ["Y", 0.7569, 0.9072, 0.8691], ["O", 0.1653, 0.0519, 0.7731], ["Y", 0.1568, 0.1127, 0.8748], ["O", 0.193, 0.6867, 0.7116], ["O", 0.6717, 0.8619, 0.9616], ["Y", 0.4455, 0.2566, 0.8265], ["O", 0.9492, 0.1451, 0.774], ["O", 0.1973, 0.3389, 0.6628], ["O", 0.2528, 0.3037, 0.8375], ["Ti", 0.2124, 0.4097, 0.8108], ["Y", 0.1447, 0.455, 0.6988], ["O", 0.9264, 0.4221, 0.7195], ["O", 0.4957, 0.4893, 0.6609], ["O", 0.2671, 0.0437, 0.8414], ["Y", 0.5907, 0.7393, 0.8053], ["O", 0.849, 0.4215, 0.7845], ["O", 0.5396, 0.84, 0.8441], ["O", 0.9859, 0.4998, 0.9619], ["O", 0.1722, 0.8258, 0.6629], ["O", 0.3624, 0.294, 0.902], ["Ti", 0.1323, 0.19, 0.7528], ["O", 0.773, 0.1352, 0.8469], ["Y", 0.398, 0.1033, 0.756], ["Y", 0.9028, 0.0803, 0.938], ["O", 0.0072, 0.9787, 0.9639], ["O", 0.4715, 0.3285, 0.7788], ["O", 0.3686, 0.5795, 0.8172]]}, "structure_after_r2scan": {"lattice_angstrom": [[9.228, 5.328, 0.0], [-9.228, 5.328, 0.0], [0.0, 0.0, 43.886]], "sites_fractional": [["Si", 0.0044, 0.498, 0.6242], ["Si", 0.1683, 0.8314, 0.6242], ["Si", 0.0074, 0.9981, 0.6241], ["Si", 0.1728, 0.3315, 0.6248], ["Si", 0.3369, 0.6678, 0.6254], ["Si", 0.3371, 0.1678, 0.6242], ["Si", 0.5004, 0.4964, 0.6231], ["Si", 0.6711, 0.8318, 0.626], ["Si", 0.5015, 0.9962, 0.6236], ["Si", 0.6691, 0.3304, 0.6261], ["Si", 0.8336, 0.6638, 0.6243], ["Si", 0.8331, 0.1646, 0.6249], ["C", 0.1701, 0.6662, 0.6102], ["C", 0.3345, 0.9991, 0.6107], ["C", 0.1709, 0.1664, 0.6098], ["C", 0.3351, 0.5005, 0.6104], ["C", 0.5042, 0.8312, 0.6106], ["C", 0.5037, 0.3321, 0.61], ["C", 0.6678, 0.6648, 0.6105], ["C", 0.837, 0.9988, 0.6111], ["C", 0.6675, 0.1644, 0.6102], ["C", 0.8359, 0.4978, 0.6109], ["C", 0.0014, 0.8292, 0.6101], ["C", 0.0032, 0.3304, 0.6112], ["Si", 0.1673, 0.6667, 0.5672], ["Si", 0.3333, 1.0, 0.5672], ["Si", 0.1674, 0.1669, 0.567], ["Si", 0.3333, 0.5003, 0.5672], ["Si", 0.501, 0.8327, 0.5674], ["Si", 0.5008, 0.3329, 0.5671], ["Si", 0.6667, 0.6665, 0.5672], ["Si", 0.8335, 0.9997, 0.5676], ["Si", 0.6667, 0.1663, 0.5673], ["Si", 0.8335, 0.4994, 0.5675], ["Si", 0.0002, 0.8322, 0.5671], ["Si", 0.0006, 0.3325, 0.5675], ["C", 0.1667, 0.5, 0.5528], ["C", 0.3333, 0.8333, 0.5528], ["C", 0.1667, 1.0, 0.5528], ["C", 0.3333, 0.3333, 0.5528], ["C", 0.5, 0.6667, 0.5528], ["C", 0.5, 0.1667, 0.5528], ["C", 0.6667, 0.5, 0.5528], ["C", 0.8333, 0.8333, 0.5528], ["C", 0.6667, 1.0, 0.5528], ["C", 0.8333, 0.3333, 0.5528], ["C", 0.0, 0.6667, 0.5528], ["C", 0.0, 0.1667, 0.5528], ["Si", 0.1667, 0.5, 0.5097], ["Si", 0.3333, 0.8333, 0.5097], ["Si", 0.1667, 1.0, 0.5097], ["Si", 0.3333, 0.3333, 0.5097], ["Si", 0.5, 0.6667, 0.5097], ["Si", 0.5, 0.1667, 0.5097], ["Si", 0.6667, 0.5, 0.5097], ["Si", 0.8333, 0.8333, 0.5097], ["Si", 0.6667, 1.0, 0.5097], ["Si", 0.8333, 0.3333, 0.5097], ["Si", 0.0, 0.6667, 0.5097], ["Si", 0.0, 0.1667, 0.5097], ["C", 0.1667, 0.6667, 0.4953], ["C", 0.3333, 0.0, 0.4953], ["C", 0.1667, 0.1667, 0.4953], ["C", 0.3333, 0.5, 0.4953], ["C", 0.5, 0.8333, 0.4953], ["C", 0.5, 0.3333, 0.4953], ["C", 0.6667, 0.6667, 0.4953], ["C", 0.8333, 0.0, 0.4953], ["C", 0.6667, 0.1667, 0.4953], ["C", 0.8333, 0.5, 0.4953], ["C", 0.0, 0.8333, 0.4953], ["C", 0.0, 0.3333, 0.4953], ["Si", 0.1667, 0.6667, 0.4523], ["Si", 0.3333, 0.0, 0.4523], ["Si", 0.1667, 0.1667, 0.4523], ["Si", 0.3333, 0.5, 0.4523], ["Si", 0.5, 0.8333, 0.4523], ["Si", 0.5, 0.3333, 0.4523], ["Si", 0.6667, 0.6667, 0.4523], ["Si", 0.8333, 0.0, 0.4523], ["Si", 0.6667, 0.1667, 0.4523], ["Si", 0.8333, 0.5, 0.4523], ["Si", 0.0, 0.8333, 0.4523], ["Si", 0.0, 0.3333, 0.4523], ["C", 1.0, 0.5, 0.4381], ["C", 0.1667, 0.8333, 0.4381], ["C", 0.0, 0.0, 0.4381], ["C", 0.1667, 0.3333, 0.4381], ["C", 0.3333, 0.6667, 0.4381], ["C", 0.3333, 0.1667, 0.4381], ["C", 0.5, 0.5, 0.4381], ["C", 0.6667, 0.8333, 0.4381], ["C", 0.5, 1.0, 0.4381], ["C", 0.6667, 0.3333, 0.4381], ["C", 0.8333, 0.6667, 0.4381], ["C", 0.8333, 0.1667, 0.4381], ["Si", 1.0, 0.5, 0.395], ["Si", 0.1667, 0.8333, 0.395], ["Si", 0.0, 0.0, 0.395], ["Si", 0.1667, 0.3333, 0.395], ["Si", 0.3333, 0.6667, 0.395], ["Si", 0.3333, 0.1667, 0.395], ["Si", 0.5, 0.5, 0.395], ["Si", 0.6667, 0.8333, 0.395], ["Si", 0.5, 1.0, 0.395], ["Si", 0.6667, 0.3333, 0.395], ["Si", 0.8333, 0.6667, 0.395], ["Si", 0.8333, 0.1667, 0.395], ["C", 0.1667, 0.6667, 0.3806], ["C", 0.3333, 0.0, 0.3806], ["C", 0.1667, 0.1667, 0.3806], ["C", 0.3333, 0.5, 0.3806], ["C", 0.5, 0.8333, 0.3806], ["C", 0.5, 0.3333, 0.3806], ["C", 0.6667, 0.6667, 0.3806], ["C", 0.8333, 0.0, 0.3806], ["C", 0.6667, 0.1667, 0.3806], ["C", 0.8333, 0.5, 0.3806], ["C", 0.0, 0.8333, 0.3806], ["C", 0.0, 0.3333, 0.3806], ["H", 0.1667, 0.6667, 0.3562], ["H", 0.3333, 0.0, 0.3562], ["H", 0.1667, 0.1667, 0.3562], ["H", 0.3333, 0.5, 0.3562], ["H", 0.5, 0.8333, 0.3562], ["H", 0.5, 0.3333, 0.3562], ["H", 0.6667, 0.6667, 0.3562], ["H", 0.8333, 0.0, 0.3562], ["H", 0.6667, 0.1667, 0.3562], ["H", 0.8333, 0.5, 0.3562], ["H", 0.0, 0.8333, 0.3562], ["H", 0.0, 0.3333, 0.3562], ["Si", 0.996, 0.4991, 0.0001], ["Si", 0.162, 0.8301, 0.9986], ["Si", 0.0011, 0.9961, 0.0011], ["Si", 0.1601, 0.3321, 0.0009], ["Si", 0.3345, 0.6737, 0.9983], ["Si", 0.3272, 0.1685, 0.9994], ["Si", 0.4892, 0.4953, 0.9986], ["Si", 0.6656, 0.8424, 0.9994], ["Si", 0.4965, 0.0084, 0.9986], ["Si", 0.6649, 0.3357, 0.0012], ["Si", 0.8321, 0.6656, 0.0004], ["Si", 0.8288, 0.1721, 0.0011], ["C", 0.1651, 0.6663, 0.0133], ["C", 0.3272, 0.0001, 0.013], ["C", 0.163, 0.1668, 0.0148], ["C", 0.3289, 0.5025, 0.0134], ["C", 0.4989, 0.84, 0.0133], ["C", 0.4965, 0.334, 0.014], ["C", 0.6622, 0.668, 0.0118], ["C", 0.8345, 0.0033, 0.0138], ["C", 0.6618, 0.1688, 0.0151], ["C", 0.8316, 0.5008, 0.0149], ["C", 0.9978, 0.83, 0.0149], ["C", 0.9971, 0.3357, 0.0151], ["Si", 0.1666, 0.6664, 0.0568], ["Si", 0.3321, 0.9997, 0.0566], ["Si", 0.1661, 0.1665, 0.0575], ["Si", 0.3325, 0.5007, 0.0568], ["Si", 0.4997, 0.8347, 0.0568], ["Si", 0.4992, 0.3332, 0.0571], ["Si", 0.6656, 0.6667, 0.0565], ["Si", 0.8337, 0.0005, 0.0572], ["Si", 0.6653, 0.1667, 0.0576], ["Si", 0.8333, 0.5001, 0.0577], ["Si", 0.9999, 0.8325, 0.0576], ["Si", 0.9997, 0.3341, 0.0576], ["C", 0.1667, 0.5, 0.0716], ["C", 0.3333, 0.8333, 0.0716], ["C", 0.1667, 1.0, 0.0716], ["C", 0.3333, 0.3333, 0.0716], ["C", 0.5, 0.6667, 0.0716], ["C", 0.5, 0.1667, 0.0716], ["C", 0.6667, 0.5, 0.0716], ["C", 0.8333, 0.8333, 0.0716], ["C", 0.6667, 1.0, 0.0716], ["C", 0.8333, 0.3333, 0.0716], ["C", 0.0, 0.6667, 0.0716], ["C", 0.0, 0.1667, 0.0716], ["Si", 0.1667, 0.5, 0.1147], ["Si", 0.3333, 0.8333, 0.1147], ["Si", 0.1667, 1.0, 0.1147], ["Si", 0.3333, 0.3333, 0.1147], ["Si", 0.5, 0.6667, 0.1147], ["Si", 0.5, 0.1667, 0.1147], ["Si", 0.6667, 0.5, 0.1147], ["Si", 0.8333, 0.8333, 0.1147], ["Si", 0.6667, 1.0, 0.1147], ["Si", 0.8333, 0.3333, 0.1147], ["Si", 0.0, 0.6667, 0.1147], ["Si", 0.0, 0.1667, 0.1147], ["C", 0.1667, 0.6667, 0.1291], ["C", 0.3333, 0.0, 0.1291], ["C", 0.1667, 0.1667, 0.1291], ["C", 0.3333, 0.5, 0.1291], ["C", 0.5, 0.8333, 0.1291], ["C", 0.5, 0.3333, 0.1291], ["C", 0.6667, 0.6667, 0.1291], ["C", 0.8333, 0.0, 0.1291], ["C", 0.6667, 0.1667, 0.1291], ["C", 0.8333, 0.5, 0.1291], ["C", 0.0, 0.8333, 0.1291], ["C", 0.0, 0.3333, 0.1291], ["Si", 0.1667, 0.6667, 0.1721], ["Si", 0.3333, 0.0, 0.1721], ["Si", 0.1667, 0.1667, 0.1721], ["Si", 0.3333, 0.5, 0.1721], ["Si", 0.5, 0.8333, 0.1721], ["Si", 0.5, 0.3333, 0.1721], ["Si", 0.6667, 0.6667, 0.1721], ["Si", 0.8333, 0.0, 0.1721], ["Si", 0.6667, 0.1667, 0.1721], ["Si", 0.8333, 0.5, 0.1721], ["Si", 0.0, 0.8333, 0.1721], ["Si", 0.0, 0.3333, 0.1721], ["C", 1.0, 0.5, 0.1863], ["C", 0.1667, 0.8333, 0.1863], ["C", 0.0, 0.0, 0.1863], ["C", 0.1667, 0.3333, 0.1863], ["C", 0.3333, 0.6667, 0.1863], ["C", 0.3333, 0.1667, 0.1863], ["C", 0.5, 0.5, 0.1863], ["C", 0.6667, 0.8333, 0.1863], ["C", 0.5, 1.0, 0.1863], ["C", 0.6667, 0.3333, 0.1863], ["C", 0.8333, 0.6667, 0.1863], ["C", 0.8333, 0.1667, 0.1863], ["Si", 1.0, 0.5, 0.2295], ["Si", 0.1667, 0.8333, 0.2295], ["Si", 0.0, 0.0, 0.2295], ["Si", 0.1667, 0.3333, 0.2295], ["Si", 0.3333, 0.6667, 0.2295], ["Si", 0.3333, 0.1667, 0.2295], ["Si", 0.5, 0.5, 0.2295], ["Si", 0.6667, 0.8333, 0.2295], ["Si", 0.5, 1.0, 0.2295], ["Si", 0.6667, 0.3333, 0.2295], ["Si", 0.8333, 0.6667, 0.2295], ["Si", 0.8333, 0.1667, 0.2295], ["C", 0.1667, 0.6667, 0.2439], ["C", 0.3333, 0.0, 0.2439], ["C", 0.1667, 0.1667, 0.2439], ["C", 0.3333, 0.5, 0.2439], ["C", 0.5, 0.8333, 0.2439], ["C", 0.5, 0.3333, 0.2439], ["C", 0.6667, 0.6667, 0.2439], ["C", 0.8333, 0.0, 0.2439], ["C", 0.6667, 0.1667, 0.2439], ["C", 0.8333, 0.5, 0.2439], ["C", 0.0, 0.8333, 0.2439], ["C", 0.0, 0.3333, 0.2439], ["H", 0.1667, 0.6667, 0.2682], ["H", 0.3333, 0.0, 0.2682], ["H", 0.1667, 0.1667, 0.2682], ["H", 0.3333, 0.5, 0.2682], ["H", 0.5, 0.8333, 0.2682], ["H", 0.5, 0.3333, 0.2682], ["H", 0.6667, 0.6667, 0.2682], ["H", 0.8333, 0.0, 0.2682], ["H", 0.6667, 0.1667, 0.2682], ["H", 0.8333, 0.5, 0.2682], ["H", 0.0, 0.8333, 0.2682], ["H", 0.0, 0.3333, 0.2682], ["Ti", 0.7936, 0.4144, 0.7448], ["O", 0.8273, 0.6609, 0.6622], ["O", 0.3509, 0.4846, 0.715], ["Y", 0.7597, 0.5395, 0.8674], ["O", 0.0799, 0.2051, 0.9089], ["O", 0.8228, 0.159, 0.6625], ["Y", 0.4074, 0.6176, 0.8709], ["Y", 0.8852, 0.0262, 0.6887], ["O", 0.67, 0.4859, 0.9141], ["Ti", 0.3228, 0.8305, 0.6868], ["O", 0.7321, 0.0473, 0.9035], ["O", 0.0557, 0.2104, 0.7168], ["O", 0.4725, 0.4861, 0.9612], ["O", 0.6417, 0.6454, 0.8485], ["O", 0.8362, 0.8548, 0.7286], ["O", 0.9607, 0.9618, 0.8483], ["O", 0.0689, 0.4525, 0.8178], ["O", 0.2392, 0.3692, 0.7699], ["O", 0.6386, 0.2347, 0.7425], ["O", 0.7375, 0.0401, 0.7237], ["Y", 0.4854, 0.2221, 0.9308], ["O", 0.8197, 0.8406, 0.7887], ["O", 0.6687, 0.3209, 0.6629], ["O", 0.3437, 0.6973, 0.9608], ["O", 0.9371, 0.6403, 0.8358], ["Ti", 0.7914, 0.9843, 0.7579], ["Y", 0.9807, 0.6368, 0.6918], ["Y", 0.1679, 0.6317, 0.9282], ["O", 0.4853, 0.0923, 0.8035], ["Ti", 0.2482, 0.3381, 0.9278], ["O", 0.4088, 0.9779, 0.7157], ["Y", 0.5131, 0.897, 0.9257], ["O", 0.4953, 0.0297, 0.9612], ["O", 0.8025, 0.5856, 0.7262], ["Ti", 0.023, 0.5978, 0.8065], ["O", 0.9658, 0.705, 0.7756], ["Ti", 0.4424, 0.4296, 0.7473], ["O", 0.5706, 0.7432, 0.9026], ["Ti", 0.8251, 0.48, 0.9353], ["O", 0.322, 0.765, 0.8903], ["O", 0.6521, 0.3166, 0.8489], ["Ti", 0.706, 0.1876, 0.8799], ["O", 0.3356, 0.6788, 0.6631], ["Ti", 0.0201, 0.8425, 0.9319], ["O", 0.4902, 0.9818, 0.661], ["Y", 0.0524, 0.8963, 0.8118], ["Y", 0.3657, 0.9033, 0.8474], ["O", 0.5127, 0.0831, 0.8915], ["O", 0.3003, 0.2189, 0.7274], ["O", 0.8226, 0.1814, 0.9649], ["O", 0.023, 0.9956, 0.6604], ["Ti", 0.8162, 0.7196, 0.7582], ["Y", 0.7189, 0.1835, 0.8031], ["O", 0.8636, 0.8541, 0.9123], ["Y", 0.6516, 0.6389, 0.6929], ["O", 0.5354, 0.4112, 0.7134], ["O", 0.1455, 0.8115, 0.9611], ["Ti", 0.3546, 0.3254, 0.6876], ["Y", 0.6536, 0.665, 0.9377], ["O", 0.9674, 0.647, 0.9129], ["O", 0.0159, 0.4996, 0.6614], ["O", 0.2584, 0.4944, 0.9092], ["O", 0.1616, 0.9549, 0.908], ["O", 0.6825, 0.8274, 0.6638], ["O", 0.1463, 0.3206, 0.9638], ["Y", 0.6394, 0.1488, 0.6938], ["O", 0.8362, 0.658, 0.9624], ["O", 0.8132, 0.3521, 0.904], ["O", 0.6018, 0.615, 0.7603], ["O", 0.3225, 0.1805, 0.9624], ["O", 0.3443, 0.1871, 0.662], ["O", 0.6488, 0.9556, 0.7837], ["O", 0.6735, 0.3479, 0.9633], ["O", 0.1944, 0.767, 0.8124], ["Y", 0.753, 0.9005, 0.8694], ["O", 0.1622, 0.047, 0.7724], ["Y", 0.1522, 0.1066, 0.8749], ["O", 0.1922, 0.6857, 0.7114], ["O", 0.6701, 0.8594, 0.9616], ["Y", 0.4388, 0.2502, 0.826], ["O", 0.9486, 0.1397, 0.7737], ["O", 0.1955, 0.3367, 0.6626], ["O", 0.2433, 0.2935, 0.837], ["Ti", 0.2078, 0.4037, 0.8108], ["Y", 0.1418, 0.4531, 0.6982], ["O", 0.9256, 0.4214, 0.7194], ["O", 0.4935, 0.4876, 0.6608], ["O", 0.2617, 0.0379, 0.8413], ["Y", 0.5863, 0.7363, 0.8059], ["O", 0.8456, 0.4161, 0.7843], ["O", 0.534, 0.8351, 0.8443], ["O", 0.9833, 0.4968, 0.9619], ["O", 0.172, 0.8251, 0.6628], ["O", 0.3584, 0.2905, 0.9019], ["Ti", 0.1286, 0.1866, 0.7523], ["O", 0.7675, 0.1299, 0.847], ["Y", 0.3934, 0.0987, 0.7555], ["Y", 0.897, 0.0736, 0.9383], ["O", 0.0052, 0.9763, 0.9638], ["O", 0.4645, 0.3232, 0.7785], ["O", 0.366, 0.5713, 0.8181]]}, "definitions": "The barrier for holes is the channel's valence edge less the insulator's, and that for electrons is the insulator's conduction edge less the channel's. By our own rule, the glass's valence edge passes over one filled level for every 20 anions, which in oxides usually puts it 0.2 to 0.7 eV under the highest, and with nitrogen can put it further. Its conduction edge passes over up to as many empty levels that are spread over fewer than ten atoms.", "run_times": ["r²SCAN and HSE06 on the channel's crystal (8 atoms): 8 s on 16 vCPUs (Intel Xeon).", "melt, quench and vibrations of the glass with PET-MAD, 6 runs (100 atoms): 2,021 to 2,573 s each on 4 vCPUs (AMD EPYC).", "r²SCAN relaxation of the glass in the DFT code, 6 runs (100 atoms): 117 to 569 s each on 16 vCPUs (AMD EPYC, Intel Xeon).", "levels of the glass in the DFT code, once with HSE06 and twice with dielectric-dependent PBE0, 6 runs (100 atoms): 233 to 410 s each on 16 vCPUs (AMD EPYC, Intel Xeon).", "melt and quench of the insulator on the channel with PET-MAD, 10 runs (269 atoms): 490 to 1,411 s each on 16 vCPUs (AMD EPYC, Intel Xeon).", "r²SCAN relaxation of the stack in the DFT code, 10 runs (365 atoms): 255 to 1,136 s each on 16 vCPUs (Intel Xeon)."]}